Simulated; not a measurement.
{"formula": "LaW8O24", "space_group": "I4/mmm", "property": "Bader charges", "method": {"name": "r²SCAN+U (U = 3 eV on W), with Bader's analysis of the density", "program": "our DFT code", "known_error": "In our tests on over 100 crystals, our DFT code's and VASP's mean charges of an element differed by 0.01 e in the median, and by about 0.3 e at most, in perchlorates, where our DFT code's match a calculation with all the electrons."}, "notes": ["Sites are numbered by element in the order of the structure's list, and are given only where an element's atoms differ by 0.05 e or more.", "A Bader charge is not an oxidation state: in a salt it's usually smaller, and in an alloy it also counts how the atoms share the space.", "Our own script averages the atoms' charges, and gives any maximum of the density on a bond between two like atoms of a non-metal or metalloid to those atoms.", "Electrons between the atoms, as in an electride, count as an atom's unless the density has a maximum there.", "The values leave out spin–orbit coupling.", "The remaining notes are on the crystal's structure and ground state.", "r²SCAN+U can choose the wrong magnetic order, or give one to a crystal that really has none."], "caution": "The crystal's structure or ground state is in some doubt; see the notes after the results.", "structure": {"cell": {"a": 7.653, "c": 15.305}, "sites": [["La", "2a", 0, 0, 0], ["W", "16m", 0.2464, 0.2464, 0.3732], ["O", "8f", 0.25, 0.25, 0.25], ["O", "8h", 0.2433, 0.2433, 0], ["O", "16n", 0, 0.2445, 0.1225], ["O", "16n", 0, 0.2493, 0.375]], "relaxed_in": "r²SCAN+U (U = 3 eV on W)", "starting_structure": "a guess, made by putting other elements into another crystal's structure, and relaxing or resizing it with learned potentials"}, "values": {"mean_charges_e": {"La": 2.18, "W": 3.17, "O": -1.15}, "charges_of_unlike_sites_e": {"O1": -1.1, "O2": -1.19, "O3": -1.19, "O4": -1.11}, "mean_basin_volumes_Å3": {"La": 16.4, "W": 8.9, "O": 14.4}}, "ground_state": {"method": "r²SCAN+U", "program": "our DFT code", "energy_above_hull_meV_per_atom": 10, "magnetic_order": "antiferromagnetic", "kind_of_order_is_decided_in_this_method": false}, "notes_on_the_results": {"notes": ["The basins leave out 4% of the cell, where the density is under 0.001 electrons per bohr³.", "The remaining notes are on the crystal's structure and ground state.", "The crystal's relaxation began in space group I-4 with 33 atoms in the primitive cell, and ended within 0.03 Å of the higher symmetry of space group I4/mmm.", "The magnetic order is undecided, since the lowest states are too close to rank with confidence.", "The ground state's Fermi level lies about 0.8 eV above a gap of about 1.3 eV, with 6 electrons between them for every 66 atoms.", "The crystal comes out as a metal with its U, which suits insulators: a U favours moments, and an order of charges or orbitals that would open a gap can be missed."]}, "run_times": {"this_property": ["Our DFT code, r²SCAN+U single point with Bader charges (66 atoms, 216 k-points, spin-polarised): 17 min on 16 vCPUs (Intel Xeon)."]}}